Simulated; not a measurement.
{"formula": "BiNi2Se2", "space_group": "P6_3/mmc", "property": "band gap", "method": {"name": "HSE06, without phonons or spin–orbit coupling, but for the values that name the coupling", "program": "dft", "known_error": "In our tests HSE06 closed several narrow gaps, of up to 0.3 eV, and an optical one of 0.75 eV. A zero can also be false where the real crystal has a lower symmetry."}, "notes": ["The calculation keeps the crystal's symmetry, so it could miss a gap that needs orbitals or charges to order, or atoms to pair."], "values": {"band_gap_eV": 0.0, "band_gap_with_spin_orbit_eV": 0.0}, "structure": {"cell": {"a": 3.805, "c": 15.207}, "sites": [["Bi", "2c", "1/3", "2/3", 0.25], ["Ni", "4e", 0, 0, 0.1511], ["Se", "4f", "1/3", "2/3", 0.5894]], "relaxed_in": "r²SCAN+rVV10", "starting_structure": "a calculated one from the Alexandria database"}, "ground_state": {"method": "r²SCAN+rVV10", "program": "dft", "energy_above_hull_meV_per_atom": 111, "band_gap_eV": 0.0, "band_gap_with_spin_orbit_eV": 0.0, "magnetic_order": "none"}, "notes_on_the_results": {"notes": ["When HSE06 is made self-consistent with spin–orbit coupling, there is still no gap."]}, "run_times": {"this_property": ["HSE06 single point with band energies (10 atoms, 98 k-points, bands at 6 k-points): 26 s on 16 vCPUs (AMD EPYC).", "HSE06 single point (10 atoms, 98 k-points): 11 s on 16 vCPUs (AMD EPYC).", "r²SCAN+SOC single point with band energies (10 atoms, 243 k-points, with a search for the band edges over many further k-points): 8 s on 16 vCPUs (AMD EPYC).", "HSE06+SOC single point with band energies (10 atoms, 98 k-points, bands at 2 k-points): 3.0 min on 32 vCPUs (Intel Xeon).", "r²SCAN single point, 2 runs (10 atoms): 8 s (72 k-points) and 20 s (676 k-points) on 4 vCPUs (Intel Xeon).", "r²SCAN single point with band energies (10 atoms, 300 k-points, bands at 123 k-points): 15 s on 16 vCPUs (Intel Xeon).", "Together these used 1.9 vCPU-hours."]}}